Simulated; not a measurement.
{"formula": "ScIrGa5", "space_group": "P4/mmm", "property": "plasma frequency and Fermi velocity", "method": {"name": "r²SCAN", "program": "The DFT code and BoltzTraP2 26.3.1", "known_error": "In our tests on 28 metals, its plasma frequencies missed the measured ones by 13% in the median and were mostly too high, most of all in the magnets Fe and FeSn, at 1.7 and 2.6 times the measured."}, "notes": ["BoltzTraP2 interpolated the bands from 405 irreducible k-points. The sums over the Fermi surface are at 300 K, without spin–orbit coupling. The plasma frequency is Drude's, unscreened. All electrons are taken to have one mean free path λ, which isn't calculated. Correlations that make electrons heavier are left out."], "values": {"plasma_frequency_eV": 4.99, "rms_fermi_velocity_1e5_m_per_s": 7.31, "resistivity_times_mean_free_path_1e-16_ohm_m2": 15.3, "lowest_plasma_frequency_eV": 4.21, "highest_plasma_frequency_eV": 5.34, "resistivity_times_mean_free_path_along_best_axis_1e-16_ohm_m2": 13.5, "resistivity_times_mean_free_path_along_worst_axis_1e-16_ohm_m2": 20.9}, "structure": {"cell": {"a": 4.238, "c": 6.623}, "sites": [["Sc", "1a", 0, 0, 0], ["Ir", "1b", 0, 0, 0.5], ["Ga", "1c", 0.5, 0.5, 0], ["Ga", "4i", 0, 0.5, 0.294]], "relaxed_in": "r²SCAN", "starting_structure": "a calculated one from the Open Quantum Materials Database"}, "ground_state": {"method": "r²SCAN", "program": "dft", "energy_above_hull_meV_per_atom": 0, "magnetic_order": "none"}, "notes_on_the_results": {"notes": ["The plasma frequency is 5.34 eV in the ab plane and 4.21 along c, with a root mean square of 4.99. On their own k-mesh, these sums have 0.30 states per eV and atom at the Fermi level.", "The resistivity times λ is 13.5 × 10⁻¹⁶ Ω m² in the ab plane and 20.9 along c, with a harmonic mean of 15.3."]}, "run_times": {"this_property": ["r²SCAN single point with band energies, 2 runs (7 atoms, 384 k-points): 8 s (bands at 168 k-points) and 13 s (bands at 75 k-points) on 4 vCPUs (AMD EPYC).", "r²SCAN single point with band energies, 3 runs (7 atoms, 384 k-points): from 7 s to 12 s (both of those: bands at 320 k-points) on 16 vCPUs (AMD EPYC), summing to 29 s.", "BoltzTraP2, band interpolation and Boltzmann transport, 3 runs (7 atoms, 4 bands): from 12 s (405 irreducible k-points) to 14 s (168 irreducible k-points) on 4 vCPUs (Intel Xeon), summing to 40 s.", "Together these used 12 vCPU-minutes."]}}